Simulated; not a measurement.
{"formula": "Mg3Pt2Zn4", "space_group": "P-3m1", "property": "orbital make-up of the electronic states", "method": {"name": "r²SCAN, with Löwdin's projections of the states", "program": "our DFT code", "known_error": "In our tests on 61 crystals, our DFT code and VASP agreed within 0.05 eV on a centre and 1 point on a share nine times in ten, but another choice of orbitals often changes a share by 10 to 60% of itself, and typically moves a centre by 0.1 eV, or by 0.3 for an early metal's d and 0.7 for a metal's p."}, "notes": ["Our DFT code projects the states on free atoms' orbitals, made orthogonal by Löwdin's method, and our own script averages over energy, so counts and shares are approximate.", "A shell's centre is the mean energy of the middle 80% of its filled states, over all its element's atoms, and its marks are the means around their 10% and 90% points. Its count includes its share of the bonds, so a formally empty shell has one too.", "In our tests against measurement (in arXiv:1505.05245 and arXiv:2007.11150), r²SCAN put the d states of Zn and Cd 1.6 to 3.2 eV too high.", "Energies are from the Fermi level, and states are counted down to −12 eV, or −17 for Zn 3d. A shell may have gaps between its marks, so its centre is a mean and needn't be a level. Weight in a distant band can pull a mark far out, and the centre too.", "Densities of states are of both spins, and are converged to about 5%, except beside narrow peaks and in dips. Those at the Fermi level are averaged over about 0.1 eV, so beside a steep edge they take in its tail.", "These states are calculated without spin–orbit coupling, which would split Pt 5d."], "caution": "Some of these results are doubtful; see the notes after them.", "values": {"filled_shells": {"Pt 5d": {"electrons_per_atom": 9.4, "centre_eV": -3.58, "lower_mark_eV": -5.4, "upper_mark_eV": -2.2}, "Zn 3d": {"electrons_per_atom": 10.0, "centre_eV": -7.75, "lower_mark_eV": -8.0, "upper_mark_eV": -7.3}}, "states_at_the_fermi_level_per_eV_per_atom": 0.24, "mean_states_per_eV_per_atom_in_ranges_from_the_fermi_level": {"−1.5 to 0 eV": 0.32, "−0.3 to 0 eV": 0.25, "0 to 0.3 eV": 0.24, "0 to 1.5 eV": 0.21}, "shares_at_the_fermi_level_percent": {"Pt 5d": 14, "Zn 3d": 1, "the rest": 85}, "states_at_the_fermi_level_per_eV_per_atom_of_its_element": {"Pt 5d": 0.16, "Zn 3d": 0.005}}, "structure": {"cell": {"a": 4.407, "c": 8.121}, "sites": [["Mg", "1a", 0, 0, 0], ["Mg", "2d", "1/3", "2/3", 0.4244], ["Pt", "2d", "1/3", "2/3", 0.7714], ["Zn", "2c", 0, 0, 0.3301], ["Zn", "2d", "1/3", "2/3", 0.0998]], "relaxed_in": "r²SCAN", "starting_structure": "a calculated one from the Alexandria database"}, "ground_state": {"method": "r²SCAN", "program": "our DFT code", "energy_above_hull_meV_per_atom": 103, "magnetic_order": "none"}, "notes_on_the_results": {"notes": ["Within 1.5 eV of the Fermi level the density of states, per eV and atom and averaged over about 0.1 eV, is highest (0.41) at −1.25 eV. It stays above half of that from −2.53 to +0.88 eV, which reaches beyond those 1.5 eV. Within 1.5 eV of the Fermi level it is lowest (0.14) at the upper end of that range.", "The rest of the states lies in shells that aren't named, such as most elements' outer s, or in no orbital, as between the atoms. At the Fermi level it is so large that the named shells are a poor description. Most metals' empty p shells aren't projected on, so their neighbours' counts and shares take in part of that weight."]}, "run_times": {"this_property": ["Our DFT code, r²SCAN single point with density of states (9 atoms, 405 k-points, 2,312-point k-mesh for the density of states): 24 s on 16 vCPUs (Intel Xeon)."]}}